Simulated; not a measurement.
{"formula": "BaMnSnSe4", "space_group": "Fdd2", "property": "a calculation that gave no result", "of": {"calculation": "magnetocrystalline anisotropy", "settings": {"functional": "r2SCAN", "self-consistent": false}}, "method": {"name": "magnetocrystalline anisotropy, for the crystal as relaxed in r²SCAN+rVV10", "program": "dft"}, "notes": ["The remaining notes are on the crystal's structure and ground state.", "Without a U, the gap in r²SCAN+rVV10 of a compound with moments on an open d shell can be several times too narrow.", "r²SCAN+rVV10 can choose the wrong magnetic order, or give one to a crystal that really has none."], "structure": {"cell": {"a": 22.345, "b": 22.747, "c": 13.416}, "sites": [["Ba", "8a", 0, 0, 0], ["Ba", "8a", 0, 0, 0.4985], ["Ba", "16b", 0.0009, 0.2479, 0.9989], ["Mn", "16b", 0.0732, 0.3743, 0.288], ["Mn", "16b", 0.1126, 0.3762, 0.7525], ["Sn", "16b", 0.0692, 0.1252, 0.2073], ["Sn", "16b", 0.1148, 0.1246, 0.7487], ["Se", "16b", 0.0301, 0.1236, 0.8723], ["Se", "16b", 0.033, 0.3756, 0.6219], ["Se", "16b", 0.0418, 0.3743, 0.1086], ["Se", "16b", 0.044, 0.1264, 0.3902], ["Se", "16b", 0.1234, 0.2108, 0.6283], ["Se", "16b", 0.1238, 0.0388, 0.1286], ["Se", "16b", 0.1244, 0.0401, 0.625], ["Se", "16b", 0.1243, 0.2105, 0.126]], "relaxed_in": "r²SCAN+rVV10", "starting_structure": "a measured one from the Crystallography Open Database"}, "ground_state": {"method": "r²SCAN+rVV10", "program": "dft", "energy_above_hull_meV_per_atom": 0, "magnetic_order": "antiferromagnetic"}, "notes_on_the_results": {"notes": ["The anisotropy is not settled, since the spins' response to spin–orbit coupling comes out unstable. An unstable response may be the method's fault, or the calculated collinear order may be no minimum."]}, "run_times": {"this_calculation": ["r²SCAN single point with force-theorem magnetic anisotropy, stopped by an error, 2 runs (56 atoms, 9 k-points, spin-polarised): 25 to 26 min each on 16 vCPUs (AMD EPYC).", "r²SCAN single point with force-theorem magnetic anisotropy, stopped by an error (56 atoms, 9 k-points, spin-polarised): 22 min on 32 vCPUs (AMD EPYC).", "Together these used 25 vCPU-hours."]}}